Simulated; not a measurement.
{"formula": "K2Na2LiReO6", "space_group": "C2/m", "property": "Bader charges", "method": {"name": "r²SCAN, with Bader's analysis of the density", "program": "our DFT code", "known_error": "In our tests on over 100 crystals, our DFT code's and VASP's mean charges of an element differed by 0.01 e in the median, and by about 0.3 e at most, in perchlorates, where our DFT code's match a calculation with all the electrons."}, "notes": ["Sites are numbered by element in the order of the structure's list, and are given only where an element's atoms differ by 0.05 e or more.", "A Bader charge is not an oxidation state: in a salt it's usually smaller, and in an alloy it also counts how the atoms share the space.", "Our own script averages the atoms' charges, and gives any maximum of the density on a bond between two like atoms of a non-metal or metalloid to those atoms.", "The values leave out spin–orbit coupling.", "The remaining notes are on the crystal's structure and ground state.", "The gap in r²SCAN is typically 20 to 30% too narrow, by our tests."], "structure": {"cell": {"a": 5.68, "b": 10.198, "c": 6.22, "beta": 118.12}, "sites": [["K", "4g", 0, 0.3254, 0], ["Na", "4h", 0, 0.168, 0.5], ["Li", "2a", 0, 0, 0], ["Re", "2d", 0, 0.5, 0.5], ["O", "4i", 0.3058, 0, 0.6712], ["O", "8j", 0.2339, 0.3702, 0.7145]], "relaxed_in": "r²SCAN", "starting_structure": "a calculated one from the Open Quantum Materials Database"}, "values": {"mean_charges_e": {"K": 0.82, "Na": 0.88, "Li": 0.91, "Re": 3.11, "O": -1.24}, "charges_of_unlike_sites_e": {"O1": -1.18, "O2": -1.27}, "mean_basin_volumes_Å3": {"K": 17.3, "Na": 8.2, "Li": 4.0, "Re": 8.7, "O": 15.9}}, "ground_state": {"method": "r²SCAN", "program": "our DFT code", "energy_above_hull_meV_per_atom": 59, "magnetic_order": "none"}, "run_times": {"this_property": ["Our DFT code, r²SCAN single point with Bader charges (12 atoms, 240 k-points): 25 s on 4 vCPUs (Intel Xeon)."]}}